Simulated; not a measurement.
{"material": "amorphous Ta₃₅Ti₇Te₅₈ oxide", "nominal_atomic_percent": {"O": 68.5, "Ta": 11.02, "Te": 18.27, "Ti": 2.2}, "how_its_cells_were_made": "The learned potential PET-MAD-S 1.6 cooled 6 melts of about 100 atoms (starting temperature 3600 to 4400 K) at 78 to 96 K/ps, with its pressure corrected to DFT's, to 45% of their starting temperature, and then to 300 K in a few ps. VASP, in r²SCAN+rVV10 without spin, then relaxed each glass's atoms and volume at 0 K. Springs kept the hot anions from pairing. So fast a quench leaves more disorder than a real glass has, and the composition may really crystallise or unmix.", "cell": "Number 1 of 6. One cell's values scatter about the glass's.", "atoms_in_the_cell": {"O": 70, "Ta": 12, "Te": 18, "Ti": 2}, "structure": {"method": "A learned potential's quench, last relaxed in r²SCAN+rVV10 by our DFT code.", "cubic_cell_side_angstrom": 11.516, "positions_angstrom": {"O": [[6.06, 3.12, 3.14], [2.42, 10.85, 3.16], [2.5, 8.16, 6.54], [10.09, 11.46, 6.7], [11.05, 0.41, 9.26], [4.83, 11.34, 1.83], [2.55, 2.22, 7.26], [10.04, 7.51, 11.02], [4.59, 6.09, 3.69], [4.64, 8.8, 10.42], [7.07, 8.67, 4.54], [1.65, 3.25, 11.47], [3.21, 5.75, 5.99], [8.52, 6.34, 4.7], [1.39, 1.68, 4.62], [3.8, 3.43, 5.17], [1.81, 10.25, 8.28], [10.83, 3.43, 9.87], [6.14, 5.0, 5.56], [7.82, 9.27, 2.27], [5.15, 7.72, 6.06], [6.51, 9.2, 8.37], [0.17, 3.15, 2.2], [4.2, 2.23, 0.84], [11.01, 5.13, 0.37], [8.53, 10.96, 4.43], [7.42, 6.83, 7.27], [8.72, 2.1, 3.1], [11.17, 9.02, 9.14], [7.93, 3.36, 5.37], [4.75, 9.13, 3.23], [5.95, 10.44, 6.07], [11.43, 9.1, 6.34], [11.51, 1.12, 0.22], [8.62, 9.16, 6.57], [9.8, 2.36, 7.57], [3.82, 11.42, 10.81], [10.52, 3.91, 4.6], [4.91, 3.47, 7.59], [2.34, 8.11, 2.53], [2.49, 7.98, 9.26], [5.74, 1.37, 5.27], [0.9, 5.85, 3.03], [11.36, 10.93, 4.31], [7.01, 6.56, 2.42], [9.4, 2.93, 0.69], [5.5, 1.81, 10.04], [7.5, 4.4, 7.9], [9.68, 6.91, 1.97], [3.34, 11.51, 5.79], [2.89, 3.94, 2.3], [2.94, 5.15, 8.64], [7.02, 1.49, 1.0], [8.57, 9.56, 9.95], [1.53, 10.32, 10.86], [6.43, 10.77, 11.06], [1.09, 4.22, 6.75], [4.33, 10.51, 8.29], [5.15, 6.7, 8.56], [9.87, 8.56, 4.12], [7.07, 7.34, 10.48], [6.07, 4.58, 10.01], [8.86, 5.48, 9.72], [8.19, 2.75, 9.66], [2.38, 6.19, 0.55], [5.16, 4.92, 1.23], [0.1, 10.29, 1.6], [9.8, 5.01, 7.06], [6.98, 1.45, 7.66], [0.29, 6.72, 7.83]], "Ta": [[8.48, 7.64, 3.2], [6.87, 5.96, 9.15], [9.98, 9.97, 5.39], [3.24, 10.02, 9.68], [1.12, 8.61, 7.69], [3.17, 4.08, 6.97], [11.3, 3.06, 0.19], [5.64, 3.2, 4.87], [5.31, 0.74, 0.19], [6.41, 2.79, 8.78], [6.74, 8.69, 6.61], [7.88, 5.29, 6.1]], "Te": [[11.46, 5.63, 6.32], [9.31, 5.91, 0.26], [3.66, 6.53, 9.74], [6.91, 10.35, 3.59], [3.44, 3.9, 0.44], [1.69, 0.85, 6.26], [9.42, 0.64, 8.31], [5.17, 6.61, 2.0], [9.51, 2.39, 4.85], [4.99, 0.38, 6.85], [3.6, 7.37, 5.07], [9.54, 8.14, 9.25], [7.75, 3.04, 1.71], [0.68, 0.12, 2.79], [1.11, 7.1, 1.54], [1.32, 3.98, 3.39], [11.27, 10.85, 11.06], [3.57, 9.84, 1.97]], "Ti": [[6.55, 9.2, 10.19], [9.42, 3.79, 8.83]]}}, "density": {"method": "The volume that VASP's r²SCAN+rVV10 gave after the learned potential's quench.", "known_error": "It was 4% from the measured density (root mean square) in 45 oxide glasses and dense films.", "g_per_cm3": 6.18}, "thermal_conductivity": {"method": "Calculated by the harmonic theory of Allen and Feldman, in r²SCAN+rVV10 without spin, by our plane-wave PAW DFT code. That relaxed the cell's atoms again at its volume, to 0.003 eV/Å, and found its force constants by perturbation theory, at 500 eV and Γ. They were interpolated to 4×4×4 wavevectors, with the long-ranged forces of the Born charges. A mode's diffusivity sums its couplings to the others by the heat flux, and we gave that sum's delta function a Gaussian's standard deviation of 0.97 meV, which is four spacings of the lower half of the modes. The modes have Bose–Einstein statistics, and the structure is frozen at every temperature. Anharmonicity, the long free paths of sound waves, any electrons' heat and a film's interfaces are left out.", "known_error": "It usually reads low, and it failed its check on films. For about 55 bulk oxide glasses at room temperature, it gave a median 0.8 of the measured value, and 0.65 to 1.1 for eight in ten. About a quarter of those were measured as diffusivities, which we multiplied by our own heat capacities. For 19 oxide and nitride films the median was 0.8 too, but that range was 0.5 to 1.6, and it predicted the changes between one laboratory's films no better than assuming none. In–Zn and In–Ga–Zn oxides read 0.45 to 0.75, and no oxide of Hf or Zr could be checked. Other temperatures are nearly unchecked, and the cold values can be much lower still, as Si₃N₄'s was at 100 K.", "at_300_k_w_per_m_k": 0.553, "along_x_y_and_z_at_300_k_w_per_m_k": [0.576, 0.55, 0.532], "by_temperature_w_per_m_k": {"100 K": 0.313, "150 K": 0.406, "200 K": 0.471, "250 K": 0.518, "300 K": 0.553, "400 K": 0.597, "500 K": 0.623, "600 K": 0.638}}, "dielectric_response": {"method": "Perturbation theory in r²SCAN+rVV10 by our DFT code, on a shifted 2×2×2 mesh, with the ions' part from the harmonic modes at Γ. One soft mode can dominate that part in a cell.", "known_error": "These weren't themselves checked against measurements. In 356 oxide cells both constants were a median 2% above those of a method in VASP, whose static constant erred by about 25% against measured oxides. That one was 1.6 to 1.8 times too high for five of nine films with much La or Zr, and only 0.4 to 0.6 of the four highest measured constants, those of Nb₂O₅, SrTa₂O₆, LaLuO₃ and a bismuth borate.", "electronic_dielectric_constant": 4.51, "static_dielectric_constant": 21.2, "mean_born_charges_e": {"O": -2.44, "Ta": 6.73, "Te": 4.41, "Ti": 5.17}}, "run_times": ["r²SCAN+rVV10 relaxation, perturbation theory with a field and Allen–Feldman sums in our DFT code (102 atoms): 525 s on 16 vCPUs (AMD EPYC)."]}